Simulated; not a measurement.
{"formula": "UPu6O12", "space_group": "R-3", "property": "magnetic ground state among collinear orders", "method": {"name": "r²SCAN+U (U = 1 eV on uranium and 1 eV on Pu)", "program": "dft", "known_error": "Our tests don't give its error for the magnetic order of a compound of Np or Pu, and it can choose the wrong order, or give one to a crystal that really has none."}, "notes": ["The moments are spins alone, and a site's is that within a sphere whose radius is about 0.4 of its atom's shortest bond.", "A label such as O1 counts that element's sites, in the structure's order.", "The values with spin–orbit coupling rest on a further run, with no atom moved and the spins started along c. All the others leave it out. A small change in an actinide's spin doesn't show that the coupling matters little.", "The polarisation is averaged over about 0.1 eV.", "The moments on uranium and plutonium are the spins alone, without the orbital moment, which opposes the spin and is usually as large or larger. The real moments on uranium and plutonium, and their order, may be quite different, or they may vanish. With five 5f electrons plutonium's real moment is about 1 μB at most, and with six it is zero, so a larger spin here doesn't mean a larger real moment."], "caution": "Some of these results are doubtful; see the notes after them.", "values": {"magnetic_order": "ferromagnetic", "kind_of_order_is_decided_in_this_method": true, "net_moment_μB_per_formula_unit": 30.0, "magnetisation_T": 1.2, "site_moments_μB": {"U": 1.0, "Pu": [4.29, 4.17], "O1": -0.05, "O2": -0.06}, "spin_polarisation_at_fermi_level_percent": 100, "whole_band_gap_of_the_insulating_spin_eV": 4.53, "with_spin_orbit": {"sizes_of_spin_moments_μB": {"U": 0.93, "Pu": {"from": 4.02, "to": 4.13}}, "net_spin_moment_μB_per_formula_unit": 29.07}, "without_it_on_the_same_k_points": {"sizes_of_spin_moments_μB": {"U": 1.0, "Pu": {"from": 4.17, "to": 4.29}}, "net_spin_moment_μB_per_formula_unit": 30.0}, "list_of_orders": [{"order": "parallel spins", "energy_meV_per_magnetic_atom": 0}, {"order": "Pu opposed to U (spins opposed in all of the Pu–U pairs at 3.75 Å, none of the Pu–Pu pairs at 3.77 Å and all of the Pu–U pairs at 4.14 Å)", "energy_meV_per_magnetic_atom": 6.8}, {"order": "spins opposed in 1/3 of the Pu–U pairs at 3.75 Å, 24% of the Pu–Pu pairs at 3.77 Å and 1/6 of the Pu–U pairs at 4.14 Å", "energy_meV_per_magnetic_atom": 7.5}]}, "structure": {"cell": {"a": 10.224, "c": 9.676}, "sites": [["U", "3a", 0, 0, 0], ["Pu", "18f", 0.0452, 0.254, 0.6508], ["O", "18f", 0.0353, 0.2243, 0.4013], ["O", "18f", 0.0403, 0.2021, 0.8911]], "relaxed_in": "r²SCAN+U (U = 1 eV on uranium and 1 eV on Pu)", "starting_structure": "a calculated one from the Alexandria database"}, "ground_state": {"method": "r²SCAN+U", "program": "dft", "energy_above_hull_meV_per_atom": 0}, "notes_on_the_results": {"notes": ["By their coarse meshes of k-points, the list's energies can be several meV off.", "This is the lowest state found from 20 collinear starts. The list's distances and energies, per U or Pu atom, are from rougher runs with fewer k-points, on the structure relaxed from parallel spins. With the two compared states relaxed and with the full k-points, the best other state lies 6.4 meV per U or Pu atom higher. The list leaves out further states, from +9.3 up.", "An order of the f orbitals shifts atoms by up to 0.02 Å, which is averaged out in the structure that is given. Before that averaging, half of Pu has 7 O at 2.28 to 2.68 Å and half has 7 O at 2.31 to 2.63 Å.", "The electrons with a U may settle in several states, and this is the lowest that a search found in this cell. The orbitals with a U have less symmetry than the starting structure, and the atoms were free to follow.", "The ground state's Fermi level lies less than 0.1 eV below a gap of about 0.8 eV, with 1 hole between them for every 19 atoms. It is a half-metal, with its gap in the minority spin.", "The crystal comes out as a metal with its U, which suits insulators: a U favours moments, and an order of charges or orbitals that would open a gap can be missed."]}}